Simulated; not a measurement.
{"material": "amorphous Be₀.₆Zr₀.₄O₁.₄ on 4H-SiC", "family": "amorphous insulators on GaN and silicon carbide", "design": {"channel": "4H-SiC", "host": "Be", "guest": "Zr", "share": 0.4, "nitrogen": 0}, "what": "one periodic stack of amorphous Be₀.₆Zr₀.₄O₁.₄ and 4H-SiC(0001), with two interfaces", "formula": "Be27Zr18C120H24O75Si120", "method": "Quenched from the melt with the learned potential PET-MAD, and partly relaxed in r²SCAN with the channel's inner planes held. The barriers use this stack's line-up, HSE06 edges for the channel, and dielectric-dependent PBE0 edges for the vibrating glass. The channel is two mirrored halves, whose backs are capped with hydrogen and face each other across a gap.", "check_against_measurements": {"summary": "Barriers for holes were compared with 18 photoemission values from three groups, mostly of simple oxides on GaN. A change of insulator within one group's values was 0.63 eV off, against 1.03 eV for predicting no change, but among the metal oxides alone it was hardly better than predicting no change. Barriers for electrons failed the same check (1.6 eV off, no better than no change), and oxynitrides, the interface's own dipole and the other properties are unchecked.", "properties": {"barrier for holes": {"bar": "missed, with an error in a change of 0.63 eV, where 0.5 was allowed and predicting no change gives 1.03", "least_change_taken_as_resolved": "0.65 eV"}}, "failed": {"barrier for electrons": "an error in a change of 1.63 eV, against a bar of 0.50 and 1.60 for predicting no change"}}, "known_limit": "Against 12 measured cases on GaN and SiC, ten of this method's conduction edges were within about 0.8 eV, as often high as low. MgO's was about 3 eV too low, and that of an oxide of Al and Ti 1.5 eV too high. So a change in the barrier for electrons between insulators was no better than predicting none.", "caveats": ["By our own rule, a cell is partly crystallised if its cations' strongest Bragg peak is over half a perfect crystal's. Glassy ones have 0.15 to 0.4 of it, and some lie between.", "The hybrid's gaps of these glasses can miss those of real films by about 2 eV either way. Silica's is 9.9 eV against a measured 8.9 (Afanas'ev and Stesmans, 2000), and MgO's barriers on GaN are 2.3 eV for holes and 0.1 for electrons, against a measured 1.2 and 2.8 (Supardan and colleagues, 2019)."], "quench_ps": 14.1, "partly_crystallised": false, "strongest_bragg_peak_of_the_cations": 0.285, "barriers_ev": {"electrons": 0.764, "holes": 2.546}, "r2scan_gap_at_one_k_point_ev": 2.763, "largest_force_left_ev_angstrom": 0.053, "structure_from_learned_potential": {"lattice_angstrom": [[9.228, 5.328, 0.0], [-9.228, 5.328, 0.0], [0.0, 0.0, 43.56]], "sites_fractional": [["Si", 0.9921, 0.5014, 0.6299], ["Si", 0.1629, 0.8315, 0.6258], ["Si", 0.9998, 0.001, 0.6281], ["Si", 0.1598, 0.3307, 0.6304], ["Si", 0.324, 0.6631, 0.6299], ["Si", 0.3253, 0.1604, 0.6288], ["Si", 0.4976, 0.5043, 0.6303], ["Si", 0.667, 0.8342, 0.6308], ["Si", 0.4948, 0.9961, 0.6284], ["Si", 0.655, 0.3287, 0.6305], ["Si", 0.8298, 0.6714, 0.6291], ["Si", 0.8299, 0.1704, 0.6307], ["C", 0.1606, 0.6638, 0.6138], ["C", 0.3306, 0.9987, 0.6131], ["C", 0.1636, 0.1669, 0.6145], ["C", 0.3276, 0.4985, 0.6162], ["C", 0.4968, 0.8292, 0.6156], ["C", 0.4921, 0.3321, 0.6159], ["C", 0.6641, 0.6683, 0.6146], ["C", 0.8325, 0.0034, 0.6157], ["C", 0.6621, 0.1656, 0.6155], ["C", 0.8238, 0.4987, 0.6159], ["C", 0.9972, 0.8338, 0.6135], ["C", 0.9957, 0.3352, 0.6155], ["Si", 0.1657, 0.6656, 0.5709], ["Si", 0.3333, 0.0001, 0.5706], ["Si", 0.1662, 0.1669, 0.5713], ["Si", 0.3322, 0.4998, 0.5721], ["Si", 0.4996, 0.8321, 0.5719], ["Si", 0.4988, 0.3333, 0.5719], ["Si", 0.6661, 0.6669, 0.5716], ["Si", 0.8331, 0.0009, 0.5719], ["Si", 0.6662, 0.1666, 0.5717], ["Si", 0.8312, 0.4995, 0.572], ["Si", 0.9992, 0.8333, 0.5706], ["Si", 0.9993, 0.3337, 0.5719], ["C", 0.1667, 0.5, 0.557], ["C", 0.3333, 0.8333, 0.557], ["C", 0.1667, 1.0, 0.557], ["C", 0.3333, 0.3333, 0.557], ["C", 0.5, 0.6667, 0.557], ["C", 0.5, 0.1667, 0.557], ["C", 0.6667, 0.5, 0.557], ["C", 0.8333, 0.8333, 0.557], ["C", 0.6667, 1.0, 0.557], ["C", 0.8333, 0.3333, 0.557], ["C", 0.0, 0.6667, 0.557], ["C", 0.0, 0.1667, 0.557], ["Si", 0.1667, 0.5, 0.5135], ["Si", 0.3333, 0.8333, 0.5135], ["Si", 0.1667, 1.0, 0.5135], ["Si", 0.3333, 0.3333, 0.5135], ["Si", 0.5, 0.6667, 0.5135], ["Si", 0.5, 0.1667, 0.5135], ["Si", 0.6667, 0.5, 0.5135], ["Si", 0.8333, 0.8333, 0.5135], ["Si", 0.6667, 1.0, 0.5135], ["Si", 0.8333, 0.3333, 0.5135], ["Si", 0.0, 0.6667, 0.5135], ["Si", 0.0, 0.1667, 0.5135], ["C", 0.1667, 0.6667, 0.499], ["C", 0.3333, 0.0, 0.499], ["C", 0.1667, 0.1667, 0.499], ["C", 0.3333, 0.5, 0.499], ["C", 0.5, 0.8333, 0.499], ["C", 0.5, 0.3333, 0.499], ["C", 0.6667, 0.6667, 0.499], ["C", 0.8333, 0.0, 0.499], ["C", 0.6667, 0.1667, 0.499], ["C", 0.8333, 0.5, 0.499], ["C", 0.0, 0.8333, 0.499], ["C", 0.0, 0.3333, 0.499], ["Si", 0.1667, 0.6667, 0.4557], ["Si", 0.3333, 0.0, 0.4557], ["Si", 0.1667, 0.1667, 0.4557], ["Si", 0.3333, 0.5, 0.4557], ["Si", 0.5, 0.8333, 0.4557], ["Si", 0.5, 0.3333, 0.4557], ["Si", 0.6667, 0.6667, 0.4557], ["Si", 0.8333, 0.0, 0.4557], ["Si", 0.6667, 0.1667, 0.4557], ["Si", 0.8333, 0.5, 0.4557], ["Si", 0.0, 0.8333, 0.4557], ["Si", 0.0, 0.3333, 0.4557], ["C", 1.0, 0.5, 0.4414], ["C", 0.1667, 0.8333, 0.4414], ["C", 0.0, 0.0, 0.4414], ["C", 0.1667, 0.3333, 0.4414], ["C", 0.3333, 0.6667, 0.4414], ["C", 0.3333, 0.1667, 0.4414], ["C", 0.5, 0.5, 0.4414], ["C", 0.6667, 0.8333, 0.4414], ["C", 0.5, 1.0, 0.4414], ["C", 0.6667, 0.3333, 0.4414], ["C", 0.8333, 0.6667, 0.4414], ["C", 0.8333, 0.1667, 0.4414], ["Si", 1.0, 0.5, 0.3979], ["Si", 0.1667, 0.8333, 0.3979], ["Si", 0.0, 0.0, 0.3979], ["Si", 0.1667, 0.3333, 0.3979], ["Si", 0.3333, 0.6667, 0.3979], ["Si", 0.3333, 0.1667, 0.3979], ["Si", 0.5, 0.5, 0.3979], ["Si", 0.6667, 0.8333, 0.3979], ["Si", 0.5, 1.0, 0.3979], ["Si", 0.6667, 0.3333, 0.3979], ["Si", 0.8333, 0.6667, 0.3979], ["Si", 0.8333, 0.1667, 0.3979], ["C", 0.1667, 0.6667, 0.3834], ["C", 0.3333, 0.0, 0.3834], ["C", 0.1667, 0.1667, 0.3834], ["C", 0.3333, 0.5, 0.3834], ["C", 0.5, 0.8333, 0.3834], ["C", 0.5, 0.3333, 0.3834], ["C", 0.6667, 0.6667, 0.3834], ["C", 0.8333, 0.0, 0.3834], ["C", 0.6667, 0.1667, 0.3834], ["C", 0.8333, 0.5, 0.3834], ["C", 0.0, 0.8333, 0.3834], ["C", 0.0, 0.3333, 0.3834], ["H", 0.1667, 0.6667, 0.3589], ["H", 0.3333, 0.0, 0.3589], ["H", 0.1667, 0.1667, 0.3589], ["H", 0.3333, 0.5, 0.3589], ["H", 0.5, 0.8333, 0.3589], ["H", 0.5, 0.3333, 0.3589], ["H", 0.6667, 0.6667, 0.3589], ["H", 0.8333, 0.0, 0.3589], ["H", 0.6667, 0.1667, 0.3589], ["H", 0.8333, 0.5, 0.3589], ["H", 0.0, 0.8333, 0.3589], ["H", 0.0, 0.3333, 0.3589], ["Si", 0.008, 0.5047, 0.9994], ["Si", 0.1717, 0.8384, 0.9997], ["Si", 0.9991, 0.0016, 0.9988], ["Si", 0.1681, 0.3341, 1.0], ["Si", 0.3411, 0.6726, 0.9989], ["Si", 0.3341, 0.1708, 0.001], ["Si", 0.5051, 0.5048, 0.9996], ["Si", 0.6709, 0.8363, 0.0], ["Si", 0.5043, 0.0094, 0.9986], ["Si", 0.6696, 0.3411, 0.0004], ["Si", 0.8379, 0.6728, 0.0003], ["Si", 0.8353, 0.1728, 0.9995], ["C", 0.1729, 0.6716, 0.0136], ["C", 0.3368, 0.0036, 0.0143], ["C", 0.1659, 0.1675, 0.0144], ["C", 0.3365, 0.5035, 0.0133], ["C", 0.5048, 0.8405, 0.0132], ["C", 0.502, 0.3372, 0.0148], ["C", 0.6708, 0.6711, 0.0153], ["C", 0.8343, 0.0052, 0.0139], ["C", 0.6695, 0.1729, 0.0139], ["C", 0.8395, 0.5054, 0.0137], ["C", 0.0047, 0.8373, 0.014], ["C", 0.0021, 0.3365, 0.0143], ["Si", 0.1678, 0.6674, 0.0574], ["Si", 0.3339, 0.0003, 0.0577], ["Si", 0.1661, 0.1665, 0.0576], ["Si", 0.334, 0.5007, 0.0572], ["Si", 0.5008, 0.8347, 0.0572], ["Si", 0.5003, 0.3342, 0.0578], ["Si", 0.6673, 0.6674, 0.058], ["Si", 0.8335, 0.001, 0.0574], ["Si", 0.667, 0.1675, 0.0576], ["Si", 0.8345, 0.501, 0.0575], ["Si", 0.0009, 0.8341, 0.0575], ["Si", 0.0, 0.3337, 0.0577], ["C", 0.1667, 0.5, 0.0721], ["C", 0.3333, 0.8333, 0.0721], ["C", 0.1667, 1.0, 0.0721], ["C", 0.3333, 0.3333, 0.0721], ["C", 0.5, 0.6667, 0.0721], ["C", 0.5, 0.1667, 0.0721], ["C", 0.6667, 0.5, 0.0721], ["C", 0.8333, 0.8333, 0.0721], ["C", 0.6667, 1.0, 0.0721], ["C", 0.8333, 0.3333, 0.0721], ["C", 0.0, 0.6667, 0.0721], ["C", 0.0, 0.1667, 0.0721], ["Si", 0.1667, 0.5, 0.1156], ["Si", 0.3333, 0.8333, 0.1156], ["Si", 0.1667, 1.0, 0.1156], ["Si", 0.3333, 0.3333, 0.1156], ["Si", 0.5, 0.6667, 0.1156], ["Si", 0.5, 0.1667, 0.1156], ["Si", 0.6667, 0.5, 0.1156], ["Si", 0.8333, 0.8333, 0.1156], ["Si", 0.6667, 1.0, 0.1156], ["Si", 0.8333, 0.3333, 0.1156], ["Si", 0.0, 0.6667, 0.1156], ["Si", 0.0, 0.1667, 0.1156], ["C", 0.1667, 0.6667, 0.1301], ["C", 0.3333, 0.0, 0.1301], ["C", 0.1667, 0.1667, 0.1301], ["C", 0.3333, 0.5, 0.1301], ["C", 0.5, 0.8333, 0.1301], ["C", 0.5, 0.3333, 0.1301], ["C", 0.6667, 0.6667, 0.1301], ["C", 0.8333, 0.0, 0.1301], ["C", 0.6667, 0.1667, 0.1301], ["C", 0.8333, 0.5, 0.1301], ["C", 0.0, 0.8333, 0.1301], ["C", 0.0, 0.3333, 0.1301], ["Si", 0.1667, 0.6667, 0.1734], ["Si", 0.3333, 0.0, 0.1734], ["Si", 0.1667, 0.1667, 0.1734], ["Si", 0.3333, 0.5, 0.1734], ["Si", 0.5, 0.8333, 0.1734], ["Si", 0.5, 0.3333, 0.1734], ["Si", 0.6667, 0.6667, 0.1734], ["Si", 0.8333, 0.0, 0.1734], ["Si", 0.6667, 0.1667, 0.1734], ["Si", 0.8333, 0.5, 0.1734], ["Si", 0.0, 0.8333, 0.1734], ["Si", 0.0, 0.3333, 0.1734], ["C", 1.0, 0.5, 0.1877], ["C", 0.1667, 0.8333, 0.1877], ["C", 0.0, 0.0, 0.1877], ["C", 0.1667, 0.3333, 0.1877], ["C", 0.3333, 0.6667, 0.1877], ["C", 0.3333, 0.1667, 0.1877], ["C", 0.5, 0.5, 0.1877], ["C", 0.6667, 0.8333, 0.1877], ["C", 0.5, 1.0, 0.1877], ["C", 0.6667, 0.3333, 0.1877], ["C", 0.8333, 0.6667, 0.1877], ["C", 0.8333, 0.1667, 0.1877], ["Si", 1.0, 0.5, 0.2312], ["Si", 0.1667, 0.8333, 0.2312], ["Si", 0.0, 0.0, 0.2312], ["Si", 0.1667, 0.3333, 0.2312], ["Si", 0.3333, 0.6667, 0.2312], ["Si", 0.3333, 0.1667, 0.2312], ["Si", 0.5, 0.5, 0.2312], ["Si", 0.6667, 0.8333, 0.2312], ["Si", 0.5, 1.0, 0.2312], ["Si", 0.6667, 0.3333, 0.2312], ["Si", 0.8333, 0.6667, 0.2312], ["Si", 0.8333, 0.1667, 0.2312], ["C", 0.1667, 0.6667, 0.2457], ["C", 0.3333, 0.0, 0.2457], ["C", 0.1667, 0.1667, 0.2457], ["C", 0.3333, 0.5, 0.2457], ["C", 0.5, 0.8333, 0.2457], ["C", 0.5, 0.3333, 0.2457], ["C", 0.6667, 0.6667, 0.2457], ["C", 0.8333, 0.0, 0.2457], ["C", 0.6667, 0.1667, 0.2457], ["C", 0.8333, 0.5, 0.2457], ["C", 0.0, 0.8333, 0.2457], ["C", 0.0, 0.3333, 0.2457], ["H", 0.1667, 0.6667, 0.2702], ["H", 0.3333, 0.0, 0.2702], ["H", 0.1667, 0.1667, 0.2702], ["H", 0.3333, 0.5, 0.2702], ["H", 0.5, 0.8333, 0.2702], ["H", 0.5, 0.3333, 0.2702], ["H", 0.6667, 0.6667, 0.2702], ["H", 0.8333, 0.0, 0.2702], ["H", 0.6667, 0.1667, 0.2702], ["H", 0.8333, 0.5, 0.2702], ["H", 0.0, 0.8333, 0.2702], ["H", 0.0, 0.3333, 0.2702], ["O", 0.9291, 0.4607, 0.7753], ["Zr", 0.4632, 0.2555, 0.7508], ["O", 0.0095, 0.9921, 0.6666], ["Be", 0.3199, 0.8312, 0.675], ["O", 0.59, 0.9476, 0.8346], ["O", 0.6651, 0.2516, 0.7576], ["Zr", 0.4927, 0.546, 0.7125], ["Be", 0.4965, 0.8937, 0.904], ["O", 0.3548, 0.8329, 0.7108], ["Be", 0.9609, 0.172, 0.7969], ["Zr", 0.963, 0.6514, 0.6982], ["O", 0.8245, 0.6733, 0.9623], ["Be", 0.9107, 0.4941, 0.8865], ["Be", 0.4478, 0.2226, 0.6878], ["O", 0.1834, 0.0231, 0.902], ["O", 0.8574, 0.7247, 0.7289], ["O", 0.6082, 0.7092, 0.8531], ["Be", 0.517, 0.7314, 0.9449], ["Zr", 0.8439, 0.4213, 0.8237], ["Be", 0.565, 0.7927, 0.8292], ["O", 0.307, 0.1293, 0.6665], ["O", 0.6051, 0.7543, 0.737], ["O", 0.5032, 0.216, 0.9104], ["Be", 0.6679, 0.5151, 0.9511], ["O", 0.6486, 0.0246, 0.7153], ["Be", 0.6895, 0.905, 0.7196], ["O", 0.1842, 0.5048, 0.9104], ["O", 0.9114, 0.2795, 0.7277], ["O", 0.6946, 0.8415, 0.6678], ["Zr", 0.0193, 0.3162, 0.9309], ["O", 0.8058, 0.4685, 0.7188], ["Zr", 0.0042, 0.1898, 0.7008], ["O", 0.9912, 0.6413, 0.9072], ["Be", 0.0863, 0.5649, 0.7603], ["O", 0.3379, 0.8594, 0.9104], ["O", 0.8304, 0.184, 0.6686], ["O", 0.6753, 0.4472, 0.805], ["O", 0.4204, 0.3212, 0.7112], ["O", 0.1675, 0.9406, 0.8158], ["O", 0.9172, 0.8776, 0.8453], ["O", 0.9892, 0.1666, 0.9011], ["O", 0.0612, 0.3172, 0.8153], ["O", 0.1717, 0.8373, 0.664], ["O", 0.5067, 0.7256, 0.7966], ["O", 0.1522, 0.321, 0.9629], ["Zr", 0.6762, 0.2043, 0.9307], ["Zr", 0.6077, 0.0835, 0.7968], ["Be", 0.0665, 0.7877, 0.8036], ["O", 0.0425, 0.7797, 0.7684], ["Zr", 0.555, 0.4008, 0.8869], ["O", 0.8314, 0.1898, 0.9609], ["Zr", 0.792, 0.5683, 0.7615], ["O", 0.852, 0.3508, 0.9091], ["Be", 0.1619, 0.9779, 0.6802], ["O", 0.3252, 0.1621, 0.964], ["O", 0.5128, 0.0352, 0.9605], ["O", 0.6243, 0.3019, 0.668], ["O", 0.8478, 0.7063, 0.6666], ["O", 0.2761, 0.05, 0.7617], ["O", 0.3028, 0.6758, 0.6671], ["O", 0.1306, 0.1289, 0.8469], ["Be", 0.5073, 0.3249, 0.813], ["Be", 0.2919, 0.4899, 0.8884], ["O", 0.859, 0.9598, 0.7139], ["O", 0.8663, 0.8224, 0.9127], ["Be", 0.8462, 0.2941, 0.7606], ["O", 0.115, 0.6273, 0.7255], ["O", 0.4534, 0.3489, 0.8453], ["O", 0.7037, 0.537, 0.9162], ["O", 0.4407, 0.9163, 0.7742], ["Be", 0.8426, 0.8648, 0.681], ["O", 0.6203, 0.049, 0.8945], ["Zr", 0.1722, 0.6744, 0.9303], ["O", 0.5083, 0.5246, 0.6671], ["Zr", 0.7695, 0.6751, 0.8328], ["O", 0.9797, 0.516, 0.6668], ["O", 0.9414, 0.6526, 0.8184], ["O", 0.5276, 0.5147, 0.9627], ["Zr", 0.248, 0.8501, 0.7478], ["O", 0.7492, 0.7219, 0.788], ["O", 0.4664, 0.1567, 0.8047], ["Be", 0.5436, 0.6737, 0.8864], ["O", 0.37, 0.3121, 0.7897], ["O", 0.6714, 0.8229, 0.9618], ["O", 0.9902, 0.4668, 0.8571], ["O", 0.822, 0.1686, 0.7846], ["O", 0.3147, 0.541, 0.7191], ["Be", 0.6157, 0.7251, 0.772], ["O", 0.0017, 0.0499, 0.7913], ["Be", 0.2991, 0.0531, 0.7975], ["Zr", 0.2539, 0.311, 0.8264], ["O", 0.4436, 0.5074, 0.8946], ["O", 0.4881, 0.1329, 0.7122], ["O", 0.4695, 0.9726, 0.6654], ["Zr", 0.0031, 0.9983, 0.8866], ["O", 0.9703, 0.9778, 0.9624], ["Be", 0.6457, 0.0748, 0.8592], ["O", 0.5262, 0.7689, 0.9099], ["O", 0.7589, 0.4958, 0.8623], ["O", 0.7043, 0.2147, 0.8382], ["O", 0.674, 0.3598, 0.9625], ["O", 0.5827, 0.4878, 0.7506], ["Be", 0.4971, 0.9859, 0.7033], ["O", 0.2249, 0.6734, 0.7776], ["O", 0.1421, 0.313, 0.6675], ["O", 0.1841, 0.8399, 0.9612], ["O", 0.1138, 0.1504, 0.7305], ["O", 0.3619, 0.6869, 0.9609], ["O", 0.2468, 0.463, 0.8545], ["Be", 0.2649, 0.6405, 0.7058], ["Zr", 0.0054, 0.9487, 0.7472], ["Be", 0.8634, 0.6723, 0.9187], ["O", 0.0325, 0.5109, 0.9617], ["Be", 0.389, 0.7543, 0.7835], ["O", 0.122, 0.9002, 0.7133], ["Zr", 0.7247, 0.2457, 0.7048], ["Be", 0.0927, 0.4199, 0.844], ["Zr", 0.3204, 0.0321, 0.9316], ["Be", 0.0506, 0.9961, 0.8227], ["Be", 0.8356, 0.8432, 0.9481]]}, "structure_after_r2scan": {"lattice_angstrom": [[9.228, 5.328, 0.0], [-9.228, 5.328, 0.0], [0.0, 0.0, 43.56]], "sites_fractional": [["Si", 0.9933, 0.4995, 0.6295], ["Si", 0.1642, 0.83, 0.6258], ["Si", 0.0007, 0.9994, 0.6281], ["Si", 0.1608, 0.3288, 0.6304], ["Si", 0.3251, 0.6613, 0.6297], ["Si", 0.3265, 0.1587, 0.6289], ["Si", 0.4988, 0.5022, 0.6304], ["Si", 0.6677, 0.8321, 0.6308], ["Si", 0.4957, 0.994, 0.6284], ["Si", 0.6559, 0.3267, 0.6305], ["Si", 0.831, 0.6694, 0.6291], ["Si", 0.8309, 0.1683, 0.6303], ["C", 0.1616, 0.6625, 0.6137], ["C", 0.3317, 0.9973, 0.6133], ["C", 0.1647, 0.1653, 0.6147], ["C", 0.3288, 0.4968, 0.6164], ["C", 0.4978, 0.8277, 0.6157], ["C", 0.4931, 0.3306, 0.6161], ["C", 0.6649, 0.6663, 0.6147], ["C", 0.833, 0.0016, 0.6158], ["C", 0.6629, 0.1638, 0.6156], ["C", 0.8247, 0.497, 0.616], ["C", 0.9983, 0.8325, 0.6137], ["C", 0.9969, 0.3336, 0.6155], ["Si", 0.1658, 0.6655, 0.5709], ["Si", 0.3334, 0.9998, 0.5706], ["Si", 0.1664, 0.1666, 0.5713], ["Si", 0.3324, 0.4995, 0.5721], ["Si", 0.4999, 0.8318, 0.5719], ["Si", 0.4988, 0.3329, 0.572], ["Si", 0.6663, 0.6665, 0.5716], ["Si", 0.8333, 0.0005, 0.5718], ["Si", 0.6662, 0.1662, 0.5717], ["Si", 0.8311, 0.4992, 0.5719], ["Si", 0.9995, 0.8331, 0.5707], ["Si", 0.9995, 0.3335, 0.5719], ["C", 0.1667, 0.5, 0.557], ["C", 0.3333, 0.8333, 0.557], ["C", 0.1667, 1.0, 0.557], ["C", 0.3333, 0.3333, 0.557], ["C", 0.5, 0.6667, 0.557], ["C", 0.5, 0.1667, 0.557], ["C", 0.6667, 0.5, 0.557], ["C", 0.8333, 0.8333, 0.557], ["C", 0.6667, 1.0, 0.557], ["C", 0.8333, 0.3333, 0.557], ["C", 0.0, 0.6667, 0.557], ["C", 0.0, 0.1667, 0.557], ["Si", 0.1667, 0.5, 0.5135], ["Si", 0.3333, 0.8333, 0.5135], ["Si", 0.1667, 1.0, 0.5135], ["Si", 0.3333, 0.3333, 0.5135], ["Si", 0.5, 0.6667, 0.5135], ["Si", 0.5, 0.1667, 0.5135], ["Si", 0.6667, 0.5, 0.5135], ["Si", 0.8333, 0.8333, 0.5135], ["Si", 0.6667, 1.0, 0.5135], ["Si", 0.8333, 0.3333, 0.5135], ["Si", 0.0, 0.6667, 0.5135], ["Si", 0.0, 0.1667, 0.5135], ["C", 0.1667, 0.6667, 0.499], ["C", 0.3333, 0.0, 0.499], ["C", 0.1667, 0.1667, 0.499], ["C", 0.3333, 0.5, 0.499], ["C", 0.5, 0.8333, 0.499], ["C", 0.5, 0.3333, 0.499], ["C", 0.6667, 0.6667, 0.499], ["C", 0.8333, 0.0, 0.499], ["C", 0.6667, 0.1667, 0.499], ["C", 0.8333, 0.5, 0.499], ["C", 0.0, 0.8333, 0.499], ["C", 0.0, 0.3333, 0.499], ["Si", 0.1667, 0.6667, 0.4557], ["Si", 0.3333, 0.0, 0.4557], ["Si", 0.1667, 0.1667, 0.4557], ["Si", 0.3333, 0.5, 0.4557], ["Si", 0.5, 0.8333, 0.4557], ["Si", 0.5, 0.3333, 0.4557], ["Si", 0.6667, 0.6667, 0.4557], ["Si", 0.8333, 0.0, 0.4557], ["Si", 0.6667, 0.1667, 0.4557], ["Si", 0.8333, 0.5, 0.4557], ["Si", 0.0, 0.8333, 0.4557], ["Si", 0.0, 0.3333, 0.4557], ["C", 1.0, 0.5, 0.4414], ["C", 0.1667, 0.8333, 0.4414], ["C", 0.0, 0.0, 0.4414], ["C", 0.1667, 0.3333, 0.4414], ["C", 0.3333, 0.6667, 0.4414], ["C", 0.3333, 0.1667, 0.4414], ["C", 0.5, 0.5, 0.4414], ["C", 0.6667, 0.8333, 0.4414], ["C", 0.5, 1.0, 0.4414], ["C", 0.6667, 0.3333, 0.4414], ["C", 0.8333, 0.6667, 0.4414], ["C", 0.8333, 0.1667, 0.4414], ["Si", 1.0, 0.5, 0.3979], ["Si", 0.1667, 0.8333, 0.3979], ["Si", 0.0, 0.0, 0.3979], ["Si", 0.1667, 0.3333, 0.3979], ["Si", 0.3333, 0.6667, 0.3979], ["Si", 0.3333, 0.1667, 0.3979], ["Si", 0.5, 0.5, 0.3979], ["Si", 0.6667, 0.8333, 0.3979], ["Si", 0.5, 1.0, 0.3979], ["Si", 0.6667, 0.3333, 0.3979], ["Si", 0.8333, 0.6667, 0.3979], ["Si", 0.8333, 0.1667, 0.3979], ["C", 0.1667, 0.6667, 0.3834], ["C", 0.3333, 0.0, 0.3834], ["C", 0.1667, 0.1667, 0.3834], ["C", 0.3333, 0.5, 0.3834], ["C", 0.5, 0.8333, 0.3834], ["C", 0.5, 0.3333, 0.3834], ["C", 0.6667, 0.6667, 0.3834], ["C", 0.8333, 0.0, 0.3834], ["C", 0.6667, 0.1667, 0.3834], ["C", 0.8333, 0.5, 0.3834], ["C", 0.0, 0.8333, 0.3834], ["C", 0.0, 0.3333, 0.3834], ["H", 0.1667, 0.6667, 0.3589], ["H", 0.3333, 0.0, 0.3589], ["H", 0.1667, 0.1667, 0.3589], ["H", 0.3333, 0.5, 0.3589], ["H", 0.5, 0.8333, 0.3589], ["H", 0.5, 0.3333, 0.3589], ["H", 0.6667, 0.6667, 0.3589], ["H", 0.8333, 0.0, 0.3589], ["H", 0.6667, 0.1667, 0.3589], ["H", 0.8333, 0.5, 0.3589], ["H", 0.0, 0.8333, 0.3589], ["H", 0.0, 0.3333, 0.3589], ["Si", 0.0079, 0.5017, 0.9995], ["Si", 0.1713, 0.8351, 0.9998], ["Si", 0.9986, 0.9986, 0.9989], ["Si", 0.1681, 0.3313, 0.0002], ["Si", 0.3406, 0.6696, 0.9991], ["Si", 0.3334, 0.1677, 0.0008], ["Si", 0.5048, 0.5025, 0.9996], ["Si", 0.6706, 0.8337, 0.0], ["Si", 0.5041, 0.0062, 0.999], ["Si", 0.6691, 0.338, 0.0003], ["Si", 0.8372, 0.6696, 0.0004], ["Si", 0.8355, 0.1701, 0.9999], ["C", 0.1726, 0.6691, 0.0137], ["C", 0.3365, 0.0011, 0.0143], ["C", 0.1659, 0.165, 0.0144], ["C", 0.3361, 0.5009, 0.0134], ["C", 0.5046, 0.8379, 0.0132], ["C", 0.5015, 0.3346, 0.0146], ["C", 0.6705, 0.6688, 0.0153], ["C", 0.8342, 0.0028, 0.0139], ["C", 0.6695, 0.1705, 0.0139], ["C", 0.8392, 0.5028, 0.0136], ["C", 0.0044, 0.8347, 0.0139], ["C", 0.0022, 0.3342, 0.0144], ["Si", 0.1677, 0.667, 0.0574], ["Si", 0.3338, 0.9998, 0.0577], ["Si", 0.1659, 0.1658, 0.0576], ["Si", 0.3339, 0.5001, 0.0573], ["Si", 0.5008, 0.8343, 0.0573], ["Si", 0.5001, 0.3336, 0.0577], ["Si", 0.6673, 0.667, 0.058], ["Si", 0.8333, 0.0006, 0.0575], ["Si", 0.6669, 0.1671, 0.0576], ["Si", 0.8346, 0.5005, 0.0575], ["Si", 0.0008, 0.8335, 0.0575], ["Si", 0.0, 0.3332, 0.0577], ["C", 0.1667, 0.5, 0.0721], ["C", 0.3333, 0.8333, 0.0721], ["C", 0.1667, 1.0, 0.0721], ["C", 0.3333, 0.3333, 0.0721], ["C", 0.5, 0.6667, 0.0721], ["C", 0.5, 0.1667, 0.0721], ["C", 0.6667, 0.5, 0.0721], ["C", 0.8333, 0.8333, 0.0721], ["C", 0.6667, 1.0, 0.0721], ["C", 0.8333, 0.3333, 0.0721], ["C", 0.0, 0.6667, 0.0721], ["C", 0.0, 0.1667, 0.0721], ["Si", 0.1667, 0.5, 0.1156], ["Si", 0.3333, 0.8333, 0.1156], ["Si", 0.1667, 1.0, 0.1156], ["Si", 0.3333, 0.3333, 0.1156], ["Si", 0.5, 0.6667, 0.1156], ["Si", 0.5, 0.1667, 0.1156], ["Si", 0.6667, 0.5, 0.1156], ["Si", 0.8333, 0.8333, 0.1156], ["Si", 0.6667, 1.0, 0.1156], ["Si", 0.8333, 0.3333, 0.1156], ["Si", 0.0, 0.6667, 0.1156], ["Si", 0.0, 0.1667, 0.1156], ["C", 0.1667, 0.6667, 0.1301], ["C", 0.3333, 0.0, 0.1301], ["C", 0.1667, 0.1667, 0.1301], ["C", 0.3333, 0.5, 0.1301], ["C", 0.5, 0.8333, 0.1301], ["C", 0.5, 0.3333, 0.1301], ["C", 0.6667, 0.6667, 0.1301], ["C", 0.8333, 0.0, 0.1301], ["C", 0.6667, 0.1667, 0.1301], ["C", 0.8333, 0.5, 0.1301], ["C", 0.0, 0.8333, 0.1301], ["C", 0.0, 0.3333, 0.1301], ["Si", 0.1667, 0.6667, 0.1734], ["Si", 0.3333, 0.0, 0.1734], ["Si", 0.1667, 0.1667, 0.1734], ["Si", 0.3333, 0.5, 0.1734], ["Si", 0.5, 0.8333, 0.1734], ["Si", 0.5, 0.3333, 0.1734], ["Si", 0.6667, 0.6667, 0.1734], ["Si", 0.8333, 0.0, 0.1734], ["Si", 0.6667, 0.1667, 0.1734], ["Si", 0.8333, 0.5, 0.1734], ["Si", 0.0, 0.8333, 0.1734], ["Si", 0.0, 0.3333, 0.1734], ["C", 1.0, 0.5, 0.1877], ["C", 0.1667, 0.8333, 0.1877], ["C", 0.0, 0.0, 0.1877], ["C", 0.1667, 0.3333, 0.1877], ["C", 0.3333, 0.6667, 0.1877], ["C", 0.3333, 0.1667, 0.1877], ["C", 0.5, 0.5, 0.1877], ["C", 0.6667, 0.8333, 0.1877], ["C", 0.5, 1.0, 0.1877], ["C", 0.6667, 0.3333, 0.1877], ["C", 0.8333, 0.6667, 0.1877], ["C", 0.8333, 0.1667, 0.1877], ["Si", 1.0, 0.5, 0.2312], ["Si", 0.1667, 0.8333, 0.2312], ["Si", 0.0, 0.0, 0.2312], ["Si", 0.1667, 0.3333, 0.2312], ["Si", 0.3333, 0.6667, 0.2312], ["Si", 0.3333, 0.1667, 0.2312], ["Si", 0.5, 0.5, 0.2312], ["Si", 0.6667, 0.8333, 0.2312], ["Si", 0.5, 1.0, 0.2312], ["Si", 0.6667, 0.3333, 0.2312], ["Si", 0.8333, 0.6667, 0.2312], ["Si", 0.8333, 0.1667, 0.2312], ["C", 0.1667, 0.6667, 0.2457], ["C", 0.3333, 0.0, 0.2457], ["C", 0.1667, 0.1667, 0.2457], ["C", 0.3333, 0.5, 0.2457], ["C", 0.5, 0.8333, 0.2457], ["C", 0.5, 0.3333, 0.2457], ["C", 0.6667, 0.6667, 0.2457], ["C", 0.8333, 0.0, 0.2457], ["C", 0.6667, 0.1667, 0.2457], ["C", 0.8333, 0.5, 0.2457], ["C", 0.0, 0.8333, 0.2457], ["C", 0.0, 0.3333, 0.2457], ["H", 0.1667, 0.6667, 0.2702], ["H", 0.3333, 0.0, 0.2702], ["H", 0.1667, 0.1667, 0.2702], ["H", 0.3333, 0.5, 0.2702], ["H", 0.5, 0.8333, 0.2702], ["H", 0.5, 0.3333, 0.2702], ["H", 0.6667, 0.6667, 0.2702], ["H", 0.8333, 0.0, 0.2702], ["H", 0.6667, 0.1667, 0.2702], ["H", 0.8333, 0.5, 0.2702], ["H", 0.0, 0.8333, 0.2702], ["H", 0.0, 0.3333, 0.2702], ["O", 0.9357, 0.4483, 0.775], ["Zr", 0.4695, 0.2482, 0.7511], ["O", 0.0106, 0.9906, 0.6669], ["Be", 0.3218, 0.8278, 0.6752], ["O", 0.5951, 0.9345, 0.8352], ["O", 0.6707, 0.2418, 0.7583], ["Zr", 0.4979, 0.5391, 0.7126], ["Be", 0.4973, 0.8835, 0.9042], ["O", 0.3584, 0.8301, 0.7109], ["Be", 0.9647, 0.1587, 0.7974], ["Zr", 0.9669, 0.647, 0.6978], ["O", 0.8232, 0.6688, 0.9623], ["Be", 0.9073, 0.4857, 0.8866], ["Be", 0.4543, 0.219, 0.6877], ["O", 0.1824, 0.0115, 0.9025], ["O", 0.8619, 0.7152, 0.7296], ["O", 0.6132, 0.6948, 0.8536], ["Be", 0.5158, 0.7206, 0.9453], ["Zr", 0.8517, 0.4092, 0.8236], ["Be", 0.5692, 0.7789, 0.8299], ["O", 0.3102, 0.1271, 0.6668], ["O", 0.6097, 0.7469, 0.7378], ["O", 0.5041, 0.2074, 0.9104], ["Be", 0.6662, 0.5103, 0.9511], ["O", 0.6513, 0.0167, 0.7154], ["Be", 0.6918, 0.897, 0.72], ["O", 0.1861, 0.4979, 0.9105], ["O", 0.9141, 0.2689, 0.7275], ["O", 0.6961, 0.8378, 0.6678], ["Zr", 0.0207, 0.3097, 0.9313], ["O", 0.8117, 0.4609, 0.7188], ["Zr", 0.0072, 0.1796, 0.7002], ["O", 0.9903, 0.6339, 0.9075], ["Be", 0.0915, 0.5525, 0.7595], ["O", 0.3398, 0.8516, 0.911], ["O", 0.8323, 0.1798, 0.6685], ["O", 0.6824, 0.4356, 0.8056], ["O", 0.425, 0.315, 0.7119], ["O", 0.175, 0.9286, 0.816], ["O", 0.925, 0.8672, 0.8453], ["O", 0.9949, 0.1621, 0.9009], ["O", 0.0604, 0.3028, 0.8164], ["O", 0.1739, 0.8344, 0.6643], ["O", 0.5106, 0.7126, 0.7972], ["O", 0.1529, 0.3161, 0.9631], ["Zr", 0.677, 0.1967, 0.9314], ["Zr", 0.6134, 0.072, 0.7973], ["Be", 0.0732, 0.7761, 0.8038], ["O", 0.0483, 0.7699, 0.7686], ["Zr", 0.5576, 0.3908, 0.8871], ["O", 0.8325, 0.1857, 0.9611], ["Zr", 0.7986, 0.5579, 0.7617], ["O", 0.8521, 0.3431, 0.9096], ["Be", 0.1673, 0.975, 0.6807], ["O", 0.3239, 0.1563, 0.9637], ["O", 0.5126, 0.0305, 0.9607], ["O", 0.6258, 0.2987, 0.6681], ["O", 0.8501, 0.7029, 0.667], ["O", 0.2862, 0.0405, 0.7623], ["O", 0.3037, 0.6723, 0.6671], ["O", 0.1399, 0.1195, 0.847], ["Be", 0.5137, 0.3147, 0.8135], ["Be", 0.294, 0.4802, 0.8891], ["O", 0.8606, 0.9496, 0.7143], ["O", 0.8663, 0.8158, 0.9128], ["Be", 0.8492, 0.2807, 0.7606], ["O", 0.1191, 0.6192, 0.7249], ["O", 0.4586, 0.341, 0.8453], ["O", 0.7043, 0.5314, 0.9161], ["O", 0.444, 0.9042, 0.7753], ["Be", 0.8435, 0.8596, 0.6807], ["O", 0.6214, 0.0391, 0.8948], ["Zr", 0.1729, 0.6675, 0.9304], ["O", 0.5105, 0.5201, 0.6673], ["Zr", 0.7773, 0.6641, 0.8332], ["O", 0.9815, 0.5125, 0.6666], ["O", 0.9478, 0.6405, 0.8182], ["O", 0.5274, 0.5137, 0.9626], ["Zr", 0.253, 0.8401, 0.7484], ["O", 0.7549, 0.7116, 0.7886], ["O", 0.4737, 0.1461, 0.8059], ["Be", 0.547, 0.6613, 0.887], ["O", 0.3783, 0.303, 0.7899], ["O", 0.671, 0.8189, 0.9618], ["O", 0.9937, 0.4566, 0.8577], ["O", 0.8265, 0.1535, 0.7841], ["O", 0.3211, 0.5367, 0.719], ["Be", 0.6214, 0.714, 0.7727], ["O", 0.0098, 0.0397, 0.7919], ["Be", 0.3082, 0.0407, 0.7981], ["Zr", 0.2594, 0.3019, 0.8263], ["O", 0.4444, 0.4949, 0.8951], ["O", 0.4955, 0.1296, 0.7121], ["O", 0.4709, 0.9694, 0.6655], ["Zr", 0.005, 0.9906, 0.8867], ["O", 0.9694, 0.9734, 0.9625], ["Be", 0.6504, 0.0624, 0.8596], ["O", 0.5251, 0.7564, 0.9098], ["O", 0.7658, 0.4851, 0.863], ["O", 0.7132, 0.2021, 0.8384], ["O", 0.6723, 0.3549, 0.9623], ["O", 0.5903, 0.4811, 0.751], ["Be", 0.5015, 0.9821, 0.7031], ["O", 0.2304, 0.6594, 0.777], ["O", 0.1433, 0.3089, 0.6676], ["O", 0.1843, 0.8339, 0.9613], ["O", 0.1154, 0.142, 0.7308], ["O", 0.3613, 0.6813, 0.9611], ["O", 0.2491, 0.4501, 0.8553], ["Be", 0.2673, 0.6322, 0.705], ["Zr", 0.0084, 0.9395, 0.7474], ["Be", 0.8646, 0.6663, 0.9191], ["O", 0.0337, 0.5056, 0.9618], ["Be", 0.3937, 0.7416, 0.7837], ["O", 0.1263, 0.8957, 0.7137], ["Zr", 0.7308, 0.2408, 0.7041], ["Be", 0.0941, 0.405, 0.8453], ["Zr", 0.3214, 0.0248, 0.9322], ["Be", 0.0602, 0.9856, 0.8232], ["Be", 0.8353, 0.8378, 0.9483]]}, "definitions": "The barrier for holes is the channel's valence edge less the insulator's, and that for electrons is the insulator's conduction edge less the channel's. By our own rule, the glass's valence edge passes over one filled level for every 20 anions, which in oxides usually puts it 0.2 to 0.7 eV under the highest, and with nitrogen can put it further. Its conduction edge passes over up to as many empty levels that are spread over fewer than ten atoms.", "run_times": ["r²SCAN and HSE06 on the channel's crystal (8 atoms): 8 s on 16 vCPUs (Intel Xeon).", "melt, quench and vibrations of the glass with PET-MAD, 6 runs (120 atoms): 2,564 to 3,360 s each on 4 vCPUs (AMD EPYC).", "r²SCAN relaxation of the glass in the DFT code, 6 runs (120 atoms): 174 to 343 s each on 16 vCPUs (AMD EPYC, Intel Xeon).", "levels of the glass in the DFT code, once with HSE06 and twice with dielectric-dependent PBE0, 6 runs (120 atoms): 174 to 747 s each on 16 vCPUs (AMD EPYC, Intel Xeon).", "melt and quench of the insulator on the channel with PET-MAD, 10 runs (288 atoms): 1,456 to 3,113 s each on 16 vCPUs (AMD EPYC).", "r²SCAN relaxation of the stack in the DFT code, 10 runs (384 atoms): 166 to 256 s each on 16 vCPUs (AMD EPYC, Intel Xeon)."]}